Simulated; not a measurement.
{"formula": "Hf2Zr3In3", "space_group": "Immm", "property": "relaxed structure and formation energy", "method": {"name": "r²SCAN", "program": "dft", "known_error": "On alloys and other crystals with few anions or none in our tests, it missed measured formation enthalpies by 0.05 eV per atom and volumes by 1.5% on average. Its competing phases and elements may have used any of our builds. Put on one zero, their energies agreed within 0.13 meV per atom in nine of ten, but about one magnetic run in fifty ended in another state."}, "notes": ["A learned potential took the relaxation's first steps, and DFT finished it. No distortion of lower symmetry was looked for, except any that an order of spins or orbitals brings, so the crystal may be unstable against one.", "The values with spin–orbit coupling rest on a further run, with no atom moved. All the others leave it out.", "The hull is built from a list of measured and predicted phases of these elements, in the same method. Most of those were relaxed by a learned potential and then loosely by DFT, which in a few left the potential's cell as it was.", "In our tests the cohesive energies of 22 transition metals missed by 0.4 eV per atom on average, and a compound carries its elements' errors in proportion.", "The states at the Fermi level are averaged over about 0.1 eV.", "A label such as Zr1 counts that element's sites, in the structure's order.", "The formation energy is relative to hcp Hf, ω-Zr (lower in r²SCAN than its usual form) and tetragonal In.", "Our list of phases has no other structure of this formula, so none was compared."], "structure": {"cell": {"a": 4.269, "b": 4.41, "c": 18.752}, "sites": [["Hf", "4i", 0, 0, 0.2481], ["Zr", "2a", 0, 0, 0], ["Zr", "4j", 0.5, 0, 0.3761], ["In", "2c", 0.5, 0.5, 0], ["In", "4j", 0.5, 0, 0.1282]], "relaxed_in": "r²SCAN", "before_relaxation": {"source": "a calculated one from the Alexandria database", "space_group": "Immm", "cell": {"a": 4.296, "b": 4.414, "c": 18.791}, "sites": [["Hf", "4i", 0, 0, 0.2483], ["Zr", "2a", 0, 0, 0], ["Zr", "4j", 0.5, 0, 0.3757], ["In", "2c", 0.5, 0.5, 0], ["In", "4j", 0.5, 0, 0.1277]]}}, "values": {"formation_energy_eV_per_atom": -0.327, "energy_above_hull_meV_per_atom": 5, "cohesive_energy_eV_per_atom": 4.95, "band_gap_eV": 0.0, "states_at_fermi_level_per_eV_per_atom": 0.7, "unenhanced_sommerfeld_coefficient_mJ_per_K2_per_mol_of_atoms": 1.66, "density_g_per_cm3": 9.17, "volume_Å3_per_atom": 22.07, "magnetic_order": "none", "formation_energy_with_spin_orbit_eV_per_atom": -0.33, "band_gap_with_spin_orbit_eV": 0.0, "states_at_fermi_level_with_spin_orbit_per_eV_per_atom": 0.71, "dimensions_of_bonding": 3, "is_polar": false, "nearest_neighbours_Å": {"Hf–Hf": 3.07, "Zr–In": 3.07}, "neighbours": {"Hf": "4 Hf at 3.07 Å, 4 In (2 at 3.10 and 2 at 3.20 Å) and 4 Zr at 3.21 Å [cuboctahedron]", "Zr1": "8 In (4 at 3.07 and 4 at 3.21 Å) and 4 Zr at 3.20 Å [cuboctahedron]", "Zr2": "6 In (4 at 3.07 and 2 at 3.16 Å), 2 Zr at 3.20 Å and 4 Hf at 3.21 Å [cuboctahedron]", "In1": "8 Zr (4 at 3.07 and 4 at 3.16 Å) and 4 In at 3.26 Å [cuboctahedron]", "In2": "6 Zr (4 at 3.07 and 2 at 3.21 Å), 4 Hf (2 at 3.10 and 2 at 3.20 Å) and 2 In at 3.26 Å [cuboctahedron]"}, "lowest_mixture_of_other_formulas": [{"formula": "Hf3In", "space_group": "I4/mmm", "share_of_atoms": 0.333, "formation_energy_eV_per_atom": -0.185, "structure_is_by_analogy": true}, {"formula": "ZrIn", "space_group": "P4/mmm", "share_of_atoms": 0.333, "formation_energy_eV_per_atom": -0.434, "structure_is_from": "the Materials Project"}, {"formula": "Zr5In3", "space_group": "I4/mcm", "share_of_atoms": 0.333, "formation_energy_eV_per_atom": -0.375, "structure_is_by_analogy": true}], "energy_above_that_mixture_meV_per_atom": 5}, "notes_on_the_results": {"notes": ["The relaxed crystal is itself among the listed phases, one from Alexandria.", "No lower state came from starting with parallel or opposed spins. The first, coarse run had moments, which died in the relaxation."]}, "run_times": {"relaxation_and_ground_state": ["The learned potential PET-MAD, first guess at the structure, which DFT may not use (8 atoms): 16 s on 4 vCPUs (AMD EPYC).", "r²SCAN single point, 11 runs: from 7 s (8 atoms, 192 k-points, light settings) to 95 s (16 atoms, 96 k-points, spin-polarised, light settings) on 4 vCPUs, summing to 5.5 min.", "r²SCAN relaxation, 2 runs (8 atoms, 243 k-points, spin-polarised, 6 steps): 38 to 70 s each on 4 vCPUs (Intel Xeon).", "r²SCAN single point with band energies (8 atoms, 243 k-points, bands at 220 k-points): 51 s on 4 vCPUs (Intel Xeon Platinum 8375C).", "r²SCAN single point with density of states (8 atoms, 147 k-points, 1,176-point k-mesh for the density of states): 33 s on 4 vCPUs (Intel Xeon Platinum 8259CL).", "r²SCAN+SOC single point with density of states (8 atoms, 147 k-points, 1,176-point k-mesh for the density of states): 56 s on 4 vCPUs (Intel Xeon 6975P-C).", "Together these used 40 vCPU-minutes."]}}